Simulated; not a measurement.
{"formula": "RbNaUCl6", "space_group": "P-31c", "property": "Bader charges", "method": {"name": "r²SCAN+U (U = 1 eV on uranium), with Bader's analysis of the density", "program": "our DFT code", "known_error": "In our tests on over 100 crystals, our DFT code's and VASP's mean charges of an element differed by 0.01 e in the median, and by about 0.3 e at most, in perchlorates, where our DFT code's match a calculation with all the electrons."}, "notes": ["A Bader charge is not an oxidation state: in a salt it's usually smaller, and in an alloy it also counts how the atoms share the space.", "Our own script averages the atoms' charges, and gives any maximum of the density on a bond between two like atoms of a non-metal or metalloid to those atoms.", "The values leave out spin–orbit coupling.", "The remaining notes are on the crystal's structure and ground state.", "The ground state's moments on uranium are the spins alone, without the orbital moments that spin–orbit coupling brings. The real moments on uranium, and their order, may be quite different, or they may vanish.", "In our tests on UO₂, CeO₂ and CeF₃, the gap in r²SCAN+U was about 1 to 3 eV too narrow (against the measured gaps in Chen and Kaltsoyannis, J. Phys. Chem. C 126, 11426, 2022; Lukens et al., Chemical Science, 2023; and Itoh et al., Journal of Luminescence, 2009).", "With spin–orbit coupling a gap in r²SCAN+U is usually too narrow, so it needn't be nearer the real one than the gap without.", "r²SCAN+U can choose the wrong magnetic order, or give one to a crystal that really has none."], "caution": "The crystal's structure or ground state is in some doubt; see the notes after the results.", "structure": {"cell": {"a": 7.103, "c": 14.207}, "sites": [["Rb", "2b", 0, 0, 0], ["Na", "2c", "1/3", "2/3", 0.25], ["U", "2d", "2/3", "1/3", 0.25], ["Cl", "12i", 0.018, 0.3778, 0.6422]], "relaxed_in": "r²SCAN+U (U = 1 eV on uranium)", "starting_structure": "a calculated one from the Alexandria database"}, "values": {"mean_charges_e": {"Rb": 0.9, "Na": 0.89, "U": 2.45, "Cl": -0.71}, "mean_basin_volumes_Å3": {"Rb": 29.8, "Na": 9.4, "U": 19.1, "Cl": 37.0}}, "ground_state": {"method": "r²SCAN+U", "program": "our DFT code", "energy_above_hull_meV_per_atom": 0, "magnetic_order": "ferromagnetic", "kind_of_order_is_decided_in_this_method": false}, "notes_on_the_results": {"notes": ["The basins leave out 10% of the cell, where the density is under 0.001 electrons per bohr³.", "The remaining notes are on the crystal's structure and ground state.", "The magnetic order is undecided, since the lowest states are too close to rank with confidence. The spins lie 7.1 Å or more apart and hardly couple, so they would be paramagnetic at all but the lowest temperatures."]}, "run_times": {"this_property": ["Our DFT code, r²SCAN+U single point with Bader charges (18 atoms, 75 k-points, spin-polarised): 42 s on 16 vCPUs (Intel Xeon)."]}}